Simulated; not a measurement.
{"formula": "Tl2Pd3(P2O7)2", "space_group": "Imma", "property": "electric field gradients and quadrupole couplings", "method": {"name": "r²SCAN", "program": "dft", "known_error": "In our tests on 74 crystals, 83 quadrupole couplings of various elements lay typically 10% from the measured ones, and within 25% four times in five, though small ones can be far off."}, "notes": ["The gradients are for atoms at rest. Vzz is the tensor's principal value of largest size. A coupling is the size of eQVzz/h, for the isotope's tabulated quadrupole moment Q (Stone, IAEA, INDC(NDS)-0833, 2021). A site's number counts its element's sites in the structure's order.", "Spin–orbit coupling is left out, which can move the gradients at and beside Tl. In our tests it moved some heavy elements' by next to nothing, and Bi's in Bi₂Se₃ by over half.", "We haven't compared a gradient at Tl with measurement, so the known error doesn't cover it.", "The remaining notes are on the crystal's structure and ground state.", "In our tests on compounds of Rh, Ir, Pd, Pt or Au with oxygen or a halogen, the gap in r²SCAN was typically 30 to 50% narrower than HSE06's, which may itself be too wide."], "caution": "Some of these results are doubtful; see the notes after them.", "values": {"sites": {"Tl": {"Vzz_1e21_V_per_m2": -6.24, "asymmetry": 0.66}, "Pd1": {"Vzz_1e21_V_per_m2": null}, "Pd2": {"Vzz_1e21_V_per_m2": null}, "Pd3": {"Vzz_1e21_V_per_m2": null}, "P": {"Vzz_1e21_V_per_m2": 4.83, "asymmetry": 0.11}, "O1": {"Vzz_1e21_V_per_m2": 12.4, "asymmetry": 0.69, "Vzz_axis": "along b", "isotope": "17O", "quadrupole_coupling_size_MHz": 7.7, "highest_NQR_line_MHz": 2.15}, "O2": {"Vzz_1e21_V_per_m2": 9.85, "asymmetry": 0.74, "Vzz_axis": "at 24° to its shortest bond (to P)", "isotope": "17O", "quadrupole_coupling_size_MHz": 6.1, "highest_NQR_line_MHz": 1.68}, "O3": {"Vzz_1e21_V_per_m2": 9.72, "asymmetry": 0.81, "Vzz_axis": "at 24° to its shortest bond (to P)", "isotope": "17O", "quadrupole_coupling_size_MHz": 6.02, "highest_NQR_line_MHz": 1.64}, "O4": {"Vzz_1e21_V_per_m2": 9.6, "asymmetry": 0.88, "Vzz_axis": "at 25° to its shortest bond (to P)", "isotope": "17O", "quadrupole_coupling_size_MHz": 5.94, "highest_NQR_line_MHz": 1.6}}}, "structure": {"cell": {"a": 10.011, "b": 14.091, "c": 10.034}, "sites": [["Tl", "8h", 0, 0.0258, 0.3116], ["Pd", "4a", 0, 0, 0], ["Pd", "4c", 0.25, 0.25, 0.25], ["Pd", "4e", 0, 0.25, 0.55], ["P", "16j", 0.2187, 0.1495, 0.978], ["O", "8i", 0.1682, 0.25, 0.9209], ["O", "16j", 0.1324, 0.142, 0.5545], ["O", "16j", 0.1426, 0.0733, 0.9028], ["O", "16j", 0.1867, 0.1465, 0.1269]], "relaxed_in": "r²SCAN", "starting_structure": "a calculated one from the Materials Project"}, "ground_state": {"method": "r²SCAN", "program": "dft", "energy_above_hull_meV_per_atom": 0, "magnetic_order": "none"}, "notes_on_the_results": {"notes": ["In 10²¹ V/m², Vzz comes out as −17.2 (asymmetry 0.04) at Pd1, −19.0 (asymmetry 0.03) at Pd2 and −24.3 (asymmetry 0.13) at Pd3. That isn't given as a value, since it's what is left of large parts that cancel, on which our codes have disagreed.", "By Löwdin's projections, O1's p orbital along the axis of Vzz holds 1.48 electrons, and the two across it 1.79 each on average; O2's p orbital along the axis of Vzz holds 1.52 electrons, and the two across it 1.76 each on average; O3's p orbital along the axis of Vzz holds 1.52 electrons, and the two across it 1.76 each on average. These counts move charge from anions to cations, so they compare only between sites with like neighbours, and to about 0.03 electron. In our tests such counts followed large changes of a gradient, but not always those of about 10%.", "Where the asymmetry is near 1, Vzz's sign and axis say little."]}, "run_times": {"this_property": ["r²SCAN single point with electric field gradients (46 atoms, 72 k-points): 19 s on 16 vCPUs (AMD EPYC).", "r²SCAN single point (46 atoms, 72 k-points): 33 s on 16 vCPUs (AMD EPYC).", "Together these used 14 vCPU-minutes."]}}